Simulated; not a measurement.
{"formula": "Sr2AuScO6", "space_group": "Fm-3m", "property": "elastic stiffness", "method": {"name": "r²SCAN, from the stresses under strains of about 1% with the atoms relaxed, at 0 K", "program": "dft", "known_error": "In our tests of r²SCAN on semiconductors and insulators without moments, the bulk modulus was typically 6% from the measured one (167 crystals), and the shear modulus 4%, mostly too high (57)."}, "notes": ["The constants are the independent ones, in Voigt's notation.", "The first three moduli are a polycrystal's, as Hill's means of Reuss's and Voigt's bounds, and they give the sound speeds and the Debye temperature. The hydrostatic bulk modulus is a single crystal's, in the limit of zero pressure. The minimum conductivity is Cahill's estimate of what vibrations alone would carry in the same solid fully disordered, at high temperature, and isn't the crystal's.", "An elastically stable crystal can still have unstable vibrations.", "The values leave out spin–orbit coupling.", "The remaining notes are on the crystal's structure and ground state.", "In our tests on compounds of Rh, Ir, Pd, Pt or Au with oxygen or a halogen, the gap in r²SCAN was typically 30 to 50% narrower than HSE06's, which may itself be too wide."], "structure": {"cell": {"a": 8.029}, "sites": [["Sr", "8c", 0.25, 0.25, 0.25], ["Au", "4a", 0, 0, 0], ["Sc", "4b", 0.5, 0.5, 0.5], ["O", "24e", 0.2453, 0, 0]], "relaxed_in": "r²SCAN", "starting_structure": "a calculated one from the Alexandria database"}, "values": {"bulk_modulus_GPa": 158, "shear_modulus_GPa": 89.9, "young_modulus_GPa": 227, "poisson_ratio": 0.26, "elastically_stable": true, "elastic_constants_GPa": {"C11": 314, "C12": 80.3, "C44": 75.4}, "density_g_per_cm3": 6.59, "hydrostatic_bulk_modulus_GPa": 158, "bulk_modulus_bounds_GPa": [158, 158], "shear_modulus_bounds_GPa": [87.8, 91.9], "universal_anisotropy_index": 0.23, "bulk_over_shear_modulus": 1.76, "young_moduli_along_x_y_z_GPa": [281, 281, 281], "linear_compressibilities_along_x_y_z_per_TPa": [2.11, 2.11, 2.11], "longitudinal_sound_speed_km_per_s": 6.5, "transverse_sound_speed_km_per_s": 3.69, "mean_sound_speed_km_per_s": 4.11, "debye_temperature_K": 521, "minimum_lattice_thermal_conductivity_W_per_m_K": 1.4}, "ground_state": {"method": "r²SCAN", "program": "dft", "energy_above_hull_meV_per_atom": 36, "magnetic_order": "none"}, "run_times": {"this_property": ["r²SCAN relaxation in a fixed cell for the elastic constants, 2 runs (10 atoms, 5×5×5 k-mesh, 4 steps): 19 s each on 4 vCPUs (Intel Xeon)."]}}